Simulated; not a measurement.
{"formula": "MnScSe3", "space_group": "R-3", "property": "orbital make-up of the electronic states", "method": {"name": "r²SCAN, with Löwdin's projections of the states", "program": "our DFT code", "known_error": "In our tests on 61 crystals, our DFT code and VASP agreed within 0.05 eV on a centre and 1 point on a share nine times in ten, but another choice of orbitals often changes a share by 10 to 60% of itself, and typically moves a centre by 0.1 eV, or by 0.3 for an early metal's d and 0.7 for a metal's p."}, "notes": ["Our DFT code projects the states on free atoms' orbitals, made orthogonal by Löwdin's method, and our own script averages over energy, so counts and shares are approximate.", "A shell's centre is the mean energy of the middle 80% of its filled states, over all its element's atoms, and its marks are the means around their 10% and 90% points. Its count includes its share of the bonds, so a formally empty shell has one too.", "Energies are from the Fermi level, and states are counted down to −12 eV, or −17 for Sc 3d and Se 4p. A shell may have gaps between its marks, so its centre is a mean and needn't be a level. Weight in a distant band can pull a mark far out, and the centre too.", "Densities of states are of both spins, and are converged to about 5%, except beside narrow peaks and in dips. Those at the Fermi level are averaged over about 0.1 eV, so beside a steep edge they take in its tail.", "The rest of the states lies in shells that aren't named, such as most elements' outer s, or in no orbital, as between the atoms. Most metals' empty p shells aren't projected on, so their neighbours' counts and shares take in part of that weight.", "The d shell of Sc is wide enough to take in part of the neighbours' states, so its weight in the filled states and at the Fermi level can be too high.", "These states are calculated without spin–orbit coupling, which would split Se 4p.", "The remaining notes are on the crystal's structure and ground state.", "Without a U, r²SCAN can turn an insulating sulfide or selenide with moments into a metal, as r²SCAN did GaV₄S₈ in our tests, though most such metals had no gap in HSE06 either.", "r²SCAN can give a metal moments that are too large, or that the real one lacks, and can choose the wrong order."], "caution": "The crystal's structure or ground state is in some doubt; see the notes after the results.", "values": {"filled_shells": {"Mn 3d": {"electrons_per_atom": 5.3, "centre_eV": -3.34, "lower_mark_eV": -4.4, "upper_mark_eV": -1.5}, "Sc 3d": {"electrons_per_atom": 1.6, "centre_eV": null, "lower_mark_eV": null, "upper_mark_eV": -0.8}, "Se 4p": {"electrons_per_atom": 4.7, "centre_eV": -2.66, "lower_mark_eV": -4.6, "upper_mark_eV": -0.8}}, "states_at_the_fermi_level_per_eV_per_atom": 0.37, "mean_states_per_eV_per_atom_in_ranges_from_the_fermi_level": {"−1.5 to 0 eV": 0.56, "−0.3 to 0 eV": 0.44, "0 to 0.3 eV": 0.31, "0 to 1.5 eV": 0.19}, "shares_at_the_fermi_level_percent": {"Se 4p": 65, "Mn 3d": 21, "Sc 3d": 9, "the rest": 5}, "states_at_the_fermi_level_per_eV_per_atom_of_its_element": {"Mn 3d": 0.39, "Sc 3d": 0.16, "Se 4p": 0.4}}, "structure": {"cell": {"a": 6.615, "c": 17.918}, "sites": [["Mn", "6c", 0, 0, 0.1579], ["Sc", "6c", 0, 0, 0.3442], ["Se", "18f", 0.0146, 0.3583, 0.419]], "relaxed_in": "r²SCAN", "starting_structure": "a calculated one from the Alexandria database"}, "ground_state": {"method": "r²SCAN", "program": "our DFT code", "energy_above_hull_meV_per_atom": 96, "magnetic_order": "ferromagnetic"}, "notes_on_the_results": {"notes": ["Part of Sc 3d lies far down, among the s bands, which pull its lower mark down to −8.8 eV, and can pull its centre too, which comes out at −2.66 eV, so neither is given as a value.", "Within 1.5 eV of the Fermi level the density of states, per eV and atom and averaged over about 0.1 eV, is highest (0.84) at −1.30 eV. Unaveraged, it is under 0.002, as in a gap or a very light band, from about +0.63 to +1.28 eV.", "The remaining notes are on the crystal's structure and ground state.", "The Mn ions lie on a symmetry axis and, by a rough count from the net moment, may have their d level partly filled, and no run started from a Jahn–Teller distortion that alternates from ion to ion. So r²SCAN could have missed a gap that needs such a distortion, or an order of the orbitals or charges."]}, "run_times": {"this_property": ["Our DFT code, r²SCAN single point with density of states (10 atoms, 7×7×7 k-mesh, 12×12×12 k-mesh for the density of states, spin-polarised): 77 s on 16 vCPUs (AMD EPYC)."]}}